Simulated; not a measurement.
{"formula": "Mg6AgZn5", "space_group": "Cmmm", "property": "orbital make-up of the electronic states", "method": {"name": "r²SCAN, with Löwdin's projections of the states", "program": "our DFT code", "known_error": "In our tests on 61 crystals, our DFT code and VASP agreed within 0.05 eV on a centre and 1 point on a share nine times in ten, but another choice of orbitals often changes a share by 10 to 60% of itself, and typically moves a centre by 0.1 eV, or by 0.3 for an early metal's d and 0.7 for a metal's p."}, "notes": ["Our DFT code projects the states on free atoms' orbitals, made orthogonal by Löwdin's method, and our own script averages over energy, so counts and shares are approximate.", "A shell's centre is the mean energy of the middle 80% of its filled states, over all its element's atoms, and its marks are the means around their 10% and 90% points. Its count includes its share of the bonds, so a formally empty shell has one too.", "In our tests against measurement (in arXiv:1505.05245 and arXiv:2007.11150), r²SCAN put the d states of Zn and Cd 1.6 to 3.2 eV too high.", "Energies are from the Fermi level, and states are counted down to −12 eV, or −17 for Zn 3d. A shell may have gaps between its marks, so its centre is a mean and needn't be a level. Weight in a distant band can pull a mark far out, and the centre too.", "Densities of states are of both spins, and are converged to about 5%, except beside narrow peaks and in dips. Those at the Fermi level are averaged over about 0.1 eV, so beside a steep edge they take in its tail."], "caution": "Some of these results are doubtful; see the notes after them.", "values": {"filled_shells": {"Ag 4d": {"electrons_per_atom": 9.9, "centre_eV": -5.61, "lower_mark_eV": -6.0, "upper_mark_eV": -5.0}, "Zn 3d": {"electrons_per_atom": 10.0, "centre_eV": -7.73, "lower_mark_eV": -7.9, "upper_mark_eV": -7.6}}, "states_at_the_fermi_level_per_eV_per_atom": 0.28, "mean_states_per_eV_per_atom_in_ranges_from_the_fermi_level": {"−1.5 to 0 eV": 0.29, "−0.3 to 0 eV": 0.28, "0 to 0.3 eV": 0.29, "0 to 1.5 eV": 0.3}, "shares_at_the_fermi_level_percent": {"Ag 4d": 1, "Zn 3d": 1, "the rest": 99}, "states_at_the_fermi_level_per_eV_per_atom_of_its_element": {"Ag 4d": 0.027, "Zn 3d": 0.004}}, "structure": {"cell": {"a": 4.597, "b": 13.792, "c": 6.616}, "sites": [["Mg", "4k", 0, 0, 0.253], ["Mg", "8n", 0, 0.3327, 0.2497], ["Ag", "2b", 0.5, 0, 0], ["Zn", "2c", 0.5, 0, 0.5], ["Zn", "4i", 0, 0.1655, 0], ["Zn", "4j", 0, 0.1676, 0.5]], "relaxed_in": "r²SCAN", "starting_structure": "a calculated one from the Alexandria database"}, "ground_state": {"method": "r²SCAN", "program": "our DFT code", "energy_above_hull_meV_per_atom": 56, "magnetic_order": "none"}, "notes_on_the_results": {"notes": ["Within 1.5 eV of the Fermi level the density of states, per eV and atom and averaged over about 0.1 eV, is highest (0.32) at +0.85 eV. Within 1.5 eV of the Fermi level it is lowest (0.26) at −0.80 eV.", "The rest of the states lies in shells that aren't named, such as most elements' outer s, or in no orbital, as between the atoms. At the Fermi level it is so large that the named shells are a poor description. Most metals' empty p shells aren't projected on, so their neighbours' counts and shares take in part of that weight."]}, "run_times": {"this_property": ["Our DFT code, r²SCAN single point with density of states (12 atoms, 384 k-points, 2,250-point k-mesh for the density of states): 39 s on 16 vCPUs (AMD EPYC)."]}}